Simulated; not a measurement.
{"formula": "Y4Te3", "space_group": "I-43d", "property": "band gap", "method": {"name": "HSE06, without phonons or spin–orbit coupling, but for the values that name the coupling", "program": "dft", "known_error": "In our tests HSE06 closed several narrow gaps, of up to 0.3 eV, and an optical one of 0.75 eV. A zero can also be false where the real crystal has a lower symmetry."}, "notes": ["The calculation keeps the crystal's symmetry, so it could miss a gap that needs orbitals or charges to order, or atoms to pair."], "values": {"band_gap_eV": 0.0, "band_gap_with_spin_orbit_eV": 0.0}, "structure": {"cell": {"a": 9.092}, "sites": [["Y", "16c", 0.0723, 0.0723, 0.0723], ["Te", "12a", 0.375, 0, 0.25]], "relaxed_in": "r²SCAN+rVV10", "starting_structure": "a calculated one from the Alexandria database"}, "ground_state": {"method": "r²SCAN+rVV10", "program": "dft", "energy_above_hull_meV_per_atom": 83, "band_gap_eV": 0.0, "band_gap_with_spin_orbit_eV": 0.0, "magnetic_order": "none"}, "notes_on_the_results": {"notes": ["The valence and conduction bands overlap, by at least 0.12 eV.", "When HSE06 is made self-consistent with spin–orbit coupling, any gap is still under 0.05 eV."]}, "run_times": {"this_property": ["HSE06 single point with band energies (14 atoms, 4×4×4 k-mesh, bands at 3 k-points): 2.5 min on 16 vCPUs (Intel Xeon).", "HSE06+SOC single point with band energies (14 atoms, 4×4×4 k-mesh, bands at 3 k-points): 12 min on 32 vCPUs (Intel Xeon).", "Together these used 7.2 vCPU-hours."]}}